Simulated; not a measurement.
{"formula": "Mg2InSbO6", "space_group": "R3", "property": "piezoelectric response", "method": {"name": "r²SCAN, from the Berry phases and stresses of strained cells, the Born charges and the vibrations at Γ, at 0 K", "program": "dft", "known_error": "In our tests of r²SCAN on three crystals like wurtzite, d₃₃ was 2 to 20% from the measured one, and a soft crystal's coefficients, or those whose electrons' and atoms' parts largely cancel, can be much further off."}, "notes": ["The coefficients are the independent ones of one domain, in Voigt's notation, with x along a and y in the plane of a and b. e is for a held strain, and d for a free crystal. Both change sign in the inverted crystal.", "The values leave out spin–orbit coupling.", "The remaining notes are on the crystal's structure and ground state.", "The gap in r²SCAN is typically 20 to 30% too narrow, by our tests."], "caution": "Some of these results are doubtful; see the notes after them.", "values": {"largest_longitudinal_e_C_per_m2": 0.41, "largest_longitudinal_d_pC_per_N": 1.7, "largest_shear_d_pC_per_N": 3.6, "size_of_hydrostatic_d_pC_per_N": 2.0, "largest_longitudinal_g_mV_m_per_N": 19.7, "largest_thickness_coupling_k2_percent": 0.6, "largest_shear_thickness_coupling_k2_percent": 1.3, "largest_clamped_film_e31f_C_per_m2": 0.45, "largest_harvesting_figure_GPa": 2.3, "e_C_per_m2": {"e11": -0.24, "e14": 0.04, "e15": 0.14, "e22": 0.13, "e31": -0.3, "e33": -0.41}, "d_pC_per_N": {"d11": -1.3, "d14": 0.8, "d15": 1.6, "d22": 0.8, "d31": -0.4, "d33": -1.2}, "elastic_constants_GPa": {"C11": 296, "C12": 121, "C13": 100, "C33": 271, "C44": 86.6, "C14": 6.9, "C15": -4.8}}, "structure": {"cell": {"a": 5.248, "c": 14.098}, "sites": [["Mg", "3a", 0, 0, 0], ["Mg", "3a", 0, 0, 0.4945], ["In", "3a", 0, 0, 0.2109], ["Sb", "3a", 0, 0, 0.7011], ["O", "9b", 0.0105, 0.7154, 0.6064], ["O", "9b", 0.0281, 0.345, 0.7673]], "relaxed_in": "r²SCAN", "starting_structure": "a calculated one, made by putting other elements into a structure from the Materials Project or the Crystallography Open Database and relaxing it with the learned potential PET-OMat"}, "ground_state": {"method": "r²SCAN", "program": "dft", "energy_above_hull_meV_per_atom": 0, "magnetic_order": "none"}, "notes_on_the_results": {"notes": ["The longitudinal e is largest in size along c, at −0.41 C/m². Of that, +0.12 comes from the electrons with the atoms held, and −0.53 from the atoms' shifts, to which the vibration at 261 cm⁻¹ (46% Mg, 28% O and 20% Sb, by kinetic energy) gives −0.58.", "A plate's most nearly longitudinal thickness vibration has a coupling k² of up to 0.6%, with the plate's normal along c. Along it, the static permittivity with the cell held is 12.5, and the stiffness against stretching is 271 GPa. A shear thickness vibration's k² is up to 1.3%, with the normal along (x, y, z) = (0.77, 0.63, 0.07). Its motion is along (x, y, z) = (−0.61, 0.67, 0.43), with an e of 0.31 C/m² in size and a stiffness at zero field of 87.1 GPa. The static permittivity along that normal is 9.6.", "In a film that its substrate holds in the plane, the transverse coefficient e₃₁,f, which is the charge on its faces for a stretch in the plane, is up to 0.45 C/m² in size, with the film's normal along (x, y, z) = (0.28, 0.87, 0.41). With that normal, e₃₁,f is −0.45 C/m² for a stretch along (x, y, z) = (0.88, −0.40, 0.25), against −0.26 for one across that. Of the −0.45, −0.05 comes from the electrons with the atoms held, and −0.40 from the atoms' shifts, to which the vibration at 203 cm⁻¹ (61% In, 24% Sb and 10% O, by kinetic energy) gives −0.29. The harvesting figure e₃₁,f²/ε is up to 2.3 GPa, with the normal along (x, y, z) = (0.29, 0.89, 0.35), where the film's relative permittivity is 9.9.", "In size, the largest longitudinal d is 1.7 pC/N, along (x, y, z) = (0.32, 0.93, 0.19). The largest voltage coefficient g of a plate with electrodes on its faces, which is d over the free crystal's permittivity, both along its normal, is 19.7 mV m/N, along (x, y, z) = (0.32, 0.93, 0.17). The largest shear coefficient of any cut is 3.6 pC/N in size, with the field along (x, y, z) = (0.76, 0.64, 0.07), and the shear in a plane that contains the field. The hydrostatic coefficient, which is the polarisation that an equal pressure on all sides gives, is 2.0 pC/N in size. For a field along the polar axis, in whichever sense gives the larger result, the least of the three principal strain coefficients is 0.4 pC/N. That is no further from zero than its error of 0.8 pC/N, so its sign isn't settled."]}, "run_times": {"this_property": ["r²SCAN DFPT Γ-point phonons, permittivity and Born charges with their ground state (10 atoms, 98 k-points, further k-points of its own for the field's response): 14 s on 16 vCPUs (AMD EPYC).", "r²SCAN single point with Berry-phase polarisation, 5 runs (10 atoms, 5×5×5 k-mesh): 10 to 16 s each on 4 vCPUs (AMD EPYC), summing to 73 s.", "Together these used 8.6 vCPU-minutes."]}}